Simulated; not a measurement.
{"formula": "NaFeV2O7", "space_group": "C2", "property": "effective masses", "method": {"name": "r²SCAN+U without spin–orbit coupling or phonons, as the bare bands' conductivity masses, averaged over each edge's carriers at 300 K", "program": "The DFT code and BoltzTraP2 26.3.1"}, "notes": ["A carrier's mass is the harmonic mean over directions.", "The distance to the next band is the least at one k-point, among the states within 0.1 eV of the edge.", "The moments are held in their order, which a real crystal may have lost at 300 K. Another order, even of nearly the same energy, can halve or double a heavy mass.", "These masses can depend strongly on the U, and with the same U two codes differed by a quarter in one of our tests. Real carriers in such a crystal may hop as small polarons, which are left out.", "The remaining notes are on the crystal's structure and ground state.", "In our tests on oxides, the gap in r²SCAN with a U missed measured ones by 0.5 eV on average, and was about as often too wide as too narrow.", "r²SCAN+U can choose the wrong magnetic order, or give one to a crystal that really has none."], "caution": "Some of these results are doubtful; see the notes after them.", "structure": {"cell": {"a": 7.147, "b": 8.405, "c": 4.789, "beta": 102.88}, "sites": [["Na", "2a", 0, 0, 0], ["Fe", "2a", 0, 0.3876, 0], ["V", "4c", 0.2102, 0.7293, 0.4153], ["O", "2b", 0, 0.8137, 0.5], ["O", "4c", 0.121, 0.212, 0.2771], ["O", "4c", 0.1547, 0.5524, 0.2515], ["O", "4c", 0.2214, 0.3603, 0.8119]], "relaxed_in": "r²SCAN+U (U = 2.5 eV on Fe and 1 eV on V)", "starting_structure": "a calculated one from the Open Quantum Materials Database"}, "values": {"electron_mass_mₑ": 6.2, "electron_masses_by_direction_mₑ": {"along b": 4.3, "at 11° from [101]": 5.5, "at 12° from [10−1]": 15}, "electron_density_of_states_mass_mₑ": 9.7, "effective_density_of_conduction_states_at_300_K_per_cm3": 7.6e+20, "distance_to_the_next_conduction_band_of_its_spin_eV": 0.0, "hole_mass_mₑ": 13, "hole_masses_by_direction_mₑ": {"at 24° from [101]": 7.2, "along [10−1]": 16, "along b": 28}, "hole_density_of_states_mass_mₑ": 12, "effective_density_of_valence_states_at_300_K_per_cm3": 9.8e+20, "distance_to_the_next_valence_band_of_its_spin_eV": 0.01}, "ground_state": {"method": "r²SCAN+U", "program": "dft", "energy_above_hull_meV_per_atom": 1, "magnetic_order": "antiferromagnetic"}, "notes_on_the_results": {"notes": ["The magnetic cell is twice as large as the crystal's primitive cell. That folds the bands, so the next band can be the same one, brought from another wavevector."], "on_the_method": {"known_error": "We have no test on magnets or on bands as narrow as its electrons' and holes', whose masses depend strongly on the functional and the U, and whose real carriers often hop as small polarons."}}, "run_times": {"this_property": ["r²SCAN+U single point with band energies, 6 runs (22 atoms, 144 k-points, spin-polarised): from 22 s (bands at 2 k-points) to 4.3 min (bands at 320 k-points) on 16 vCPUs, summing to 9.2 min.", "BoltzTraP2, band interpolation and Boltzmann transport (22 atoms, 22 bands, 433 irreducible k-points): 14 s on 4 vCPUs (AMD EPYC).", "Together these used 2.5 vCPU-hours."]}}